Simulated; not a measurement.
{"step": "Ge–H + HF → Ge–F + H₂", "site": "a dangling bond on Ge, backed by two Ge and one Si", "place": "0.5 Å into the Si₀.₂₅Ge₀.₇₅ from interface 2, relaxed Si₀.₂₅Ge₀.₇₅(001) under SiO₂", "stack": "SiO₂ on relaxed Si₀.₂₅Ge₀.₇₅(001)", "series": ["a molecule that takes the H off one passivated site (at H109, a dangling bond on Ge, backed by two Ge and one Si) in a stack of SiO₂ on relaxed Si₀.₂₅Ge₀.₇₅(001), by the molecule", "the step X–H + HF → X–F + H₂ (X is the site's own atom), at the dangling bonds in a stack of SiO₂ on relaxed Si₀.₂₅Ge₀.₇₅(001)", "X–H + HF → X–F + H₂ (X is the site's own atom), at the dangling bond that H109 leaves in a stack of SiO₂ on relaxed Si₀.₇₅Ge₀.₂₅(001), and in stacks of the same bonding, by the channel's share of Ge"], "model": "The clean cell has 212 atoms and is 11.2 × 11.2 Å in the plane. It repeats 18 Å of Si₀.₂₅Ge₀.₇₅ and 12 Å of amorphous SiO₂, with no vacuum. In the plane the Si₀.₂₅Ge₀.₇₅ has r²SCAN's lattice constant (a = 5.611 Å). The alloy is ordered, but its atoms that bond to the film's anions are all Si, and those that bear H are Ge. Its band edges are those of a 16-atom cell of another order, which in r²SCAN lay within 0.06 eV (about 10% of the gap) of the mean of six random 64-atom ones. The film is one small, fully bonded network of about 2.2 g/cm³, which stands in for the glass. The channel's atoms with one, two and three bonds to O number 5, 2 and 1 at interface 1, and 4, 3 and 2 at interface 2. The cell has the bonds of a model of SiO₂ on relaxed Si₀.₅Ge₀.₅(001). That is one of 48 networks that were annealed by switching bonds under a model of springs, with four H atoms on chosen sorts of site. The learned potential PET-MAD relaxed the lowest, and r²SCAN chose among eight for a low energy, a clean gap, a small field in the channel and a usual density. The cell was aged until 47 anneals and pushes with PET-MAD proposed nothing that r²SCAN put 0.01 eV lower. r²SCAN then relaxed its atoms and its period. A real interface has many local structures, and this is only one. The alloy's order has two planes of pure Ge and two of half Ge in turn, which a trend with depth will follow.", "method": "Plane-wave PAW DFT in our DFT code, with waves that fade out about a cutoff of 510 eV and end at 561, the one k-point (¼, ¼, ¼) and 0.01 eV of Gaussian smearing. A model of springs sketched routes for this step, with its possible partners and the sides from which they meet. A learned potential followed those, and proposed 2 routes. The meta-GGA r²SCAN took a single point at each one's top, and relaxed the ends of each, with all atoms free in a fixed lattice. It ran a climbing-image nudged elastic band of five inner images on 1 of them. The screened hybrid HSE06 then relaxed that route's ends and band again. The values in the double range-separated hybrid HISS are single points on HSE06's structures. The values in r²SCAN+rVV10 and the GGA RPBE are single points on r²SCAN's structures. The periodic images of each stage's fitted dipole are removed by this study's own model of layered dielectrics. Every functional's start, top and end were solved with a search for lower electronic states. This is one step at one site of one model, and another mechanism can be lower. The energies have no vibrations, tunnelling or temperature.", "known_errors": "Against 10 measured activation energies of H₂'s reaction with dangling bonds and of the H's loss, with zero-point terms, HSE06 was 0.35 eV off on average (16% of their size). That missed our marks, but beat predicting no change between like cases. The others' mean misses were: HISS 0.36 eV (17%), r²SCAN 0.39 eV (18%). At the Si and Ge of a channel, its barriers counted from H₂ in the gas were on average 0.33 eV too low (21%), and its energies to free an H atom 0.48 eV too high (18%). Some of the measured barriers count from H₂ dissolved in the oxide, which could move that first error by 0.1 eV (6%) either way. Those are all in Si, SiGe, SiC or SiO₂, and no other material's, passivant's or step's energy was checked. In 162 cases drawn at random, a wider search from another seed found a top over 0.1 eV lower in r²SCAN for 11, by up to 1.05 eV (65% of its barrier). In 124 cases, VASP's r²SCAN barrier on the same structures differed by 0.01 eV on average (0.9%). A site alone was relaxed once from the clean stack's structure, with no search for lower forms. ", "notes": ["In r²SCAN another route's end, with the products placed otherwise, lies 0.62 eV under this one's, so the barrier from there is that much higher."], "conventions": "The reaction energy is the end's less the start's. Each is this route's own local minimum, with the reactants or the products side by side, and their lowest form can lie well under it. Atoms keep their numbers in the clean stack, but for added ones and the site's own H, which follow those, and z runs across the layers. Each near atom is given in one periodic image, so a bond may cross the cell's edge. An IAO charge is an atom's charge in our DFT code's intrinsic atomic orbitals.", "bonds_in_HSE06": {"broken": ["Ge3–H213", "F214–H215"], "formed": ["Ge3–F214", "H213–H215"]}, "barrier_eV": {"HSE06": 1.7, "HISS": 1.84, "r²SCAN": 1.58, "r²SCAN+rVV10": 1.58, "RPBE": 1.49}, "reverse_barrier_eV": {"HSE06": 1.07, "HISS": 1.22, "r²SCAN": 1.05, "r²SCAN+rVV10": 1.04, "RPBE": 0.9}, "reaction_energy_eV": {"HSE06": 0.63, "HISS": 0.62, "r²SCAN": 0.54, "r²SCAN+rVV10": 0.54, "RPBE": 0.59}, "eV over the neutral passivated site alone and HF in the gas": {"start": {"HSE06": -0.01, "HISS": -0.04, "r²SCAN": -0.18, "r²SCAN+rVV10": -0.33, "RPBE": 0.26}, "top": {"HSE06": 1.7, "HISS": 1.8, "r²SCAN": 1.4, "r²SCAN+rVV10": 1.25, "RPBE": 1.74}, "end": {"HSE06": 0.63, "HISS": 0.58, "r²SCAN": 0.36, "r²SCAN+rVV10": 0.21, "RPBE": 0.85}}, "eV over the neutral passivated site alone and H₂ in the gas": {"start": {"HSE06": 0.11, "HISS": 0.08, "r²SCAN": 0.15, "r²SCAN+rVV10": 0.05, "RPBE": 0.43}, "top": {"HSE06": 1.81, "HISS": 1.92, "r²SCAN": 1.73, "r²SCAN+rVV10": 1.63, "RPBE": 1.92}, "end": {"HSE06": 0.74, "HISS": 0.7, "r²SCAN": 0.69, "r²SCAN+rVV10": 0.59, "RPBE": 1.02}}, "reaction_energy_between_the_separated_parts_eV": {"HSE06": -0.11, "HISS": -0.11, "r²SCAN": -0.33, "r²SCAN+rVV10": -0.38, "RPBE": -0.17}, "agreement_of_the_functionals": {"spread_of_the_barrier": "0.35 eV, or 21% of HSE06's barrier", "all_give_the_reaction_energy_one_sign": true}, "paths": {"HSE06": {"distance_along_it_angstrom": [0.0, 1.27, 2.6, 3.83, 5.13, 6.5, 7.73], "uncorrected_energy_eV": [0.0, 0.18, 0.32, 0.33, 1.7, 0.83, 0.63], "lengths_angstrom": {"Ge3–H213": [1.53, 1.54, 1.55, 1.55, 1.83, 2.64, 2.97], "Ge3–F214": [3.4, 3.14, 3.01, 3.09, 2.11, 1.79, 1.77], "H213–H215": [2.96, 2.02, 1.53, 1.44, 0.89, 0.74, 0.74], "F214–H215": [0.94, 0.92, 0.93, 0.94, 1.33, 1.92, 2.01]}}, "r²SCAN": {"distance_along_it_angstrom": [0.0, 1.34, 2.58, 3.95, 5.24, 7.66, 7.7], "uncorrected_energy_eV": [0.0, 0.15, 0.3, 0.29, 1.58, 0.54, 0.54], "lengths_angstrom": {"Ge3–H213": [1.53, 1.53, 1.55, 1.55, 1.84, 3.01, 3.02], "Ge3–F214": [3.45, 3.05, 3.01, 3.1, 2.12, 1.78, 1.78], "H213–H215": [3.0, 2.15, 1.54, 1.42, 0.89, 0.74, 0.74], "F214–H215": [0.94, 0.93, 0.94, 0.94, 1.34, 2.02, 2.02]}}}, "hydrogen's_vibrations_in_r²SCAN": {"moving_atoms_with_all_others_held": ["H213", "H215"], "harmonic_modes_per_cm": {"start": [558, 570, 621, 790, 2099, 3512], "top": ["824i", 283, 894, 1006, 1488, 2443], "end": [330, 410, 421, 596, 711, 4454]}, "zero_point_energy_to_add_eV": {"barrier": {"H": -0.126, "D": -0.089}, "reverse_barrier": {"H": -0.05, "D": -0.035}, "reaction_energy": {"H": -0.076, "D": -0.054}}}, "rates": {"about": "Estimates as (kT/h) exp(−barrier/kT), with any zero-point term above, and with no entropy or tunnelling. They are for atoms that already lie as at that end, so the supply of a reactant isn't in them. A barrier under 0.15 eV has none, nor has a path with no top between its ends, or an end that is held or that lies over a dip. The isotope ratio is from the harmonic partition functions of the modes above. An error of 0.1 eV is a factor of 18 at 125 °C, and of 6 at 400 °C.", "forward at 125 °C": {"log10_per_second": {"HSE06": -7.0, "HISS": -8.8, "r²SCAN": -5.5, "r²SCAN+rVV10": -5.5, "RPBE": -4.3}, "spread_in_decades": 4.5, "rate_over_that_with_D_for_every_moving_H": 3.3}, "forward at 400 °C": {"log10_per_second": {"HSE06": 1.4, "HISS": 0.3, "r²SCAN": 2.3, "r²SCAN+rVV10": 2.3, "RPBE": 2.9}, "spread_in_decades": 2.6, "rate_over_that_with_D_for_every_moving_H": 2.2}, "reverse at 125 °C": {"log10_per_second": {"HSE06": 0.0, "HISS": -1.9, "r²SCAN": 0.3, "r²SCAN+rVV10": 0.4, "RPBE": 2.2}, "spread_in_decades": 4.1, "rate_over_that_with_D_for_every_moving_H": 2.3}, "reverse at 400 °C": {"log10_per_second": {"HSE06": 5.5, "HISS": 4.4, "r²SCAN": 5.7, "r²SCAN+rVV10": 5.7, "RPBE": 6.8}, "spread_in_decades": 2.4, "rate_over_that_with_D_for_every_moving_H": 2.1}}, "electrons_in_HSE06": {"gap of Si₀.₂₅Ge₀.₇₅, eV": 0.83, "start": {"iao_charges": {"H213": -0.05, "F214": -0.51, "H215": 0.46, "Ge3": 0.0}}, "top": {"iao_charges": {"H213": -0.08, "F214": -0.6, "H215": 0.24, "Ge3": 0.34}}, "end": {"iao_charges": {"H213": -0.03, "F214": -0.54, "H215": 0.04, "Ge3": 0.46}}}, "ends_in_HSE06": {"start": [{"atom": "H213", "bonds_angstrom": {"Ge3": 1.529}}, {"atom": "F214", "bonds_angstrom": {"H215": 0.937}}, {"atom": "H215", "bonds_angstrom": {"F214": 0.937}}, {"atom": "Ge3", "bonds_angstrom": {"H213": 1.529, "Si108": 2.339, "Ge12": 2.451, "Ge11": 2.475}, "bond_angles_degrees": [99.0, 106.8, 107.1, 107.5, 115.9, 119.3]}], "end": [{"atom": "H213", "bonds_angstrom": {"H215": 0.74}}, {"atom": "F214", "bonds_angstrom": {"Ge3": 1.772}}, {"atom": "H215", "bonds_angstrom": {"H213": 0.74}}, {"atom": "Ge3", "bonds_angstrom": {"F214": 1.772, "Si108": 2.346, "Ge12": 2.44, "Ge11": 2.508}, "bond_angles_degrees": [97.0, 99.5, 109.3, 114.6, 114.9, 122.4]}]}, "near_atoms_in_HSE06_angstrom": {"start": {"H215": [-0.41, -0.41, -2.73], "H213": [-0.21, -0.11, 0.2], "F214": [-0.71, -1.29, -2.63], "Ge3": [-1.22, -1.13, 0.74], "O111": [2.49, 0.77, 0.7], "O110": [0.7, 2.59, 0.7], "O200": [-2.29, 1.15, -1.58], "Si4": [2.15, 2.21, 0.05], "O177": [-0.03, 1.22, -2.89], "Ge12": [0.03, -2.71, 2.14], "Si108": [-2.78, -2.07, -0.73], "Ge11": [-2.77, 0.11, 2.21], "Si122": [-1.5, 1.91, -2.75], "Si118": [1.59, 1.46, -3.04], "Si10": [-0.13, 3.07, 2.06], "Ge19": [-1.3, 1.5, 3.56], "O210": [2.32, 0.06, -3.39], "O194": [2.15, -2.39, -2.48], "O172": [-3.76, -0.98, -1.46], "Si136": [-3.83, 0.62, -1.57], "O144": [-2.97, 3.01, 0.6], "O211": [-2.42, -3.19, -1.84], "Si8": [-4.01, 1.83, 1.06], "O145": [-1.47, 3.48, -2.44], "O163": [-3.62, -2.84, 0.41], "Si125": [2.33, -1.52, -3.83], "Si1": [-1.92, 4.18, 1.04], "O207": [-4.64, 1.22, -0.32], "O173": [-2.3, 1.69, -4.13], "O208": [-1.4, 4.94, -0.31], "O149": [1.1, -1.72, -4.86], "O160": [-0.14, -4.05, -4.89]}, "top, those over 0.1 Å from the start": {"H215": [0.0, 0.0, 0.0], "H213": [-0.57, 0.47, 0.5], "F214": [0.46, -1.14, -0.5], "O177": [-0.03, 1.33, -2.88], "O211": [-2.4, -3.03, -1.99], "O145": [-1.63, 3.48, -2.45], "O163": [-3.54, -2.91, 0.35], "O149": [1.0, -1.72, -4.82]}, "end, those over 0.1 Å from the start": {"H215": [-0.73, 1.37, 0.27], "H213": [-1.41, 1.65, 0.32], "F214": [0.15, -0.42, 0.05], "Ge3": [-1.22, -1.28, 0.76], "O111": [2.63, 0.83, 0.69], "O110": [0.9, 2.73, 0.77], "O200": [-2.32, 1.04, -1.68], "Si4": [2.26, 2.26, 0.02], "O177": [-0.03, 1.34, -2.92], "Ge12": [0.06, -2.79, 2.19], "O172": [-3.86, -0.98, -1.4], "O211": [-2.4, -3.05, -2.01], "O145": [-1.65, 3.46, -2.43], "O163": [-3.52, -2.94, 0.35], "O149": [0.99, -1.74, -4.8]}}, "run_times": ["r²SCAN relaxation in our DFT code (212 atoms): 55 s on 16 vCPUs (AMD EPYC).", "r²SCAN single point with a search for lower states in our DFT code, 5 runs (212 to 214 atoms): 140 to 350 s each on 16 vCPUs (AMD EPYC, Intel Xeon).", "sketches of the reaction's routes from a model of springs: 5 s on 2 vCPUs (AMD EPYC).", "searches for saddles and their ends with a learned potential, and not DFT (214 atoms): 108 s on one shared H100.", "r²SCAN single point in our DFT code, 2 runs (214 atoms): 47 to 75 s each on 16 vCPUs (AMD EPYC).", "r²SCAN relaxation of a reaction's end in our DFT code, 5 runs (212 to 214 atoms): 144 to 680 s each on 16 vCPUs (AMD EPYC, AMD EPYC 9755, Intel Xeon).", "r²SCAN elastic band in our DFT code (214 atoms): 1,555 s on 16 vCPUs (AMD EPYC).", "HSE06 relaxation in our DFT code (212 atoms): 328 s on 16 vCPUs (AMD EPYC).", "HSE06 single point with a search for lower states in our DFT code (212 atoms): 38 s on one H200.", "HSE06 relaxation of a reaction's end in our DFT code, 3 runs (212 to 214 atoms): 319 to 519 s each on 16 vCPUs (AMD EPYC, Intel Xeon).", "HSE06 elastic band in our DFT code (214 atoms): 2,849 s on 32 vCPUs (AMD EPYC).", "HSE06 single point with a search for lower states in our DFT code, 3 runs (214 atoms): 590 to 1,387 s each on 32 vCPUs (AMD EPYC, Intel Xeon).", "HSE06 single point with a search for lower states in our DFT code (212 atoms): 39 s on one H100.", "HISS single point with a search for lower states in our DFT code, 3 runs (214 atoms): 658 to 898 s each on 32 vCPUs (AMD EPYC, Intel Xeon).", "HISS single point with a search for lower states in our DFT code, 2 runs (212 atoms): 55 to 64 s each on one H100.", "RPBE single point with a search for lower states in our DFT code, 5 runs (212 to 214 atoms): 89 to 283 s each on 16 vCPUs (AMD EPYC, Intel Xeon).", "r²SCAN+rVV10 single point with a search for lower states in our DFT code, 5 runs (212 to 214 atoms): 110 to 236 s each on 16 vCPUs (AMD EPYC, AMD EPYC 9R45, Intel Xeon).", "r²SCAN displacements of hydrogen in our DFT code, 3 runs (214 atoms): 525 to 854 s each on 16 vCPUs (AMD EPYC, AMD EPYC 9755, Intel Xeon)."]}